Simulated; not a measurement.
{"formula": "Ag3GeI2F6", "space_group": "C2/m", "property": "plasma frequency and Fermi velocity", "method": {"name": "r²SCAN", "program": "The DFT code and BoltzTraP2 26.3.1", "known_error": "In our tests on 28 metals, its plasma frequencies missed the measured ones by 13% in the median and were mostly too high, most of all in the magnets Fe and FeSn, at 1.7 and 2.6 times the measured."}, "notes": ["BoltzTraP2 interpolated the bands from 641 irreducible k-points. The sums over the Fermi surface are at 300 K, without spin–orbit coupling. The plasma frequency is Drude's, unscreened. All electrons are taken to have one mean free path λ, which isn't calculated. Correlations that make electrons heavier are left out."], "caution": "The crystal's structure or ground state is in some doubt; see the notes after the results.", "structure": {"cell": {"a": 12.803, "b": 6.386, "c": 5.527, "beta": 89.44}, "sites": [["Ag", "2a", 0, 0, 0], ["Ag", "4f", 0.25, 0.25, 0.5], ["Ge", "2d", 0, 0.5, 0.5], ["I", "4i", 0.2048, 0, 0.1117], ["F", "4i", 0.3848, 0, 0.6921], ["F", "8j", 0.0606, 0.2977, 0.6812]], "relaxed_in": "r²SCAN", "starting_structure": "a calculated one from the Alexandria database"}, "values": {"plasma_frequency_eV": 1.53, "rms_fermi_velocity_1e5_m_per_s": 1.8, "resistivity_times_mean_free_path_1e-16_ohm_m2": 43.4, "lowest_plasma_frequency_eV": 0.99, "highest_plasma_frequency_eV": 1.82, "resistivity_times_mean_free_path_along_best_axis_1e-16_ohm_m2": 31.4, "resistivity_times_mean_free_path_along_worst_axis_1e-16_ohm_m2": 78.2}, "ground_state": {"method": "r²SCAN", "program": "dft", "energy_above_hull_meV_per_atom": 27, "magnetic_order": "none"}, "notes_on_the_results": {"notes": ["The plasma frequency is 1.82 eV along b, 1.65 at 4° from c and 0.99 at 4° from the normal to the bc plane, with a root mean square of 1.53. On their own k-mesh, these sums have 0.52 states per eV and atom at the Fermi level.", "The resistivity times λ is 31.4 × 10⁻¹⁶ Ω m² along b, 40.7 at 2° from the normal to the ab plane and 78.2 at 2° from a, with a harmonic mean of 43.4.", "The remaining notes are on the crystal's structure and ground state.", "The ground state's Fermi level lies about 0.6 eV below a gap of about 2.3 eV, with 1 hole between them for every 12 atoms.", "By the formula's charges, there are holes on its Ag or its anions, which r²SCAN may spread too far. So the real crystal may have moments or a gap, as most other salts with such holes do in our calculations."]}, "run_times": {"this_property": ["r²SCAN single point with band energies, 5 runs (12 atoms, 192 k-points): from 6 s (bands at 95 k-points) to 49 s (bands at 641 k-points) on 16 vCPUs, summing to 1.8 min.", "BoltzTraP2, band interpolation and Boltzmann transport, 3 runs (12 atoms, 3 bands): from 2 s (95 irreducible k-points) to 3 s (641 irreducible k-points) on 4 vCPUs (AMD EPYC), summing to 7 s.", "Together these used 29 vCPU-minutes."]}}